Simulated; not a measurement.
{"formula": "CaAlTeO6", "space_group": "P-31c", "property": "magnetic ground state among collinear orders", "method": {"name": "r²SCAN", "program": "dft", "known_error": "On oxides and halides that come out as metals without a U in our tests, it told rightly whether a magnet has a net moment or is an antiferromagnet in 25 of 44, and gave moments to 32 of 38 that have no magnetic order. Its competing phases and elements may have used any of our builds. Put on one zero, their energies agreed within 0.13 meV per atom in nine of ten, but about one magnetic run in fifty ended in another state."}, "notes": ["The moments are spins alone, and a site's is that within a sphere whose radius is about 0.4 of its atom's shortest bond.", "The values with spin–orbit coupling rest on a further run, with no atom moved and the spins started along c. All the others leave it out.", "Without a U, r²SCAN can turn an insulating oxide or halide with moments into a metal.", "r²SCAN can give a metal moments that are too large, or that the real one lacks, and can choose the wrong order."], "caution": "Some of these results are doubtful; see the notes after them.", "values": {"magnetic_order": "ferromagnetic", "kind_of_order_is_decided_in_this_method": true, "net_moment_μB_per_formula_unit": 1.0, "magnetisation_T": 0.11, "site_moments_μB": {"O": 0.15}, "spin_polarisation_at_fermi_level_percent": -100, "whole_band_gap_of_the_insulating_spin_eV": 4.74, "with_spin_orbit": {"sizes_of_spin_moments_μB": {"O": 0.15}, "net_spin_moment_μB_per_formula_unit": 1.0}, "without_it_on_the_same_k_points": {"sizes_of_spin_moments_μB": {"O": 0.15}, "net_spin_moment_μB_per_formula_unit": 1.0}, "list_of_orders": [{"order": "parallel spins", "energy_meV_per_magnetic_atom": 0}, {"order": "no moments", "energy_meV_per_magnetic_atom": 21}]}, "structure": {"cell": {"a": 5.073, "c": 9.941}, "sites": [["Ca", "2b", 0, 0, 0], ["Al", "2c", "1/3", "2/3", 0.25], ["Te", "2d", "2/3", "1/3", 0.25], ["O", "12i", 0.002, 0.369, 0.1454]], "relaxed_in": "r²SCAN", "starting_structure": "a calculated one from the Alexandria database"}, "ground_state": {"method": "r²SCAN", "program": "dft", "energy_above_hull_meV_per_atom": 138}, "notes_on_the_results": {"notes": ["By their coarse meshes of k-points, the list's energies can be several meV off.", "The polarisation is averaged over about 0.1 eV, and is negative since it favours the minority spin.", "This is the lowest state found from eight collinear starts. The list's distances and energies, per O, are from rougher runs with fewer k-points, on the structure relaxed from parallel spins. With the two compared states relaxed and with the full k-points, the best other state lies 20 meV per O higher.", "It is a half-metal, with its gap in the majority spin."]}}